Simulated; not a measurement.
{"formula": "MgZn7Se8", "space_group": "F-43m", "property": "a dopant's or impurity's charge states, levels and formation energy", "of": {"defect": "Cd on Mg's site"}, "series": ["Guests on Mg's site in MgZn7Se8 (F-43m)", "Cd on Mg's site in different crystals"], "results": {"r²SCAN": {"method": {"name": "r²SCAN supercell at one k-point, searched from several starting structures in PBEsol, corrected for its size, and set against HSE06's band edges, with the energies of the states that are stable or nearly so from a larger supercell of 128 atoms", "program": "VASP 6.6.1 for the supercells and the alignment of the band edges, and our DFT code for the host's permittivities, gap in HSE06 and competing phases, with our own scripts for the search, the relaxations and the size correction", "known_error": "As it's run here, against 16 measured levels of s and p elements on a site (12 in Si or Ge), this method was 0.09 eV off on average, or 7% of the gap (34% at worst), where guessing mid-gap is 31% off. That passed our mark. It gave no value for 2 more. The tests of the method as it's run here weren't blind: the calculation, and our rules for which values count, were refined after results on those cases had been seen, though nothing was fitted to them. Formation energies were checked only for 8 interstitial 3d metals in Si, and were 0.43 eV (16%) from measured ones on average, and mostly too low.", "formation_energies": "They are VASP's, all lowered by 0.03 eV, which is our DFT code's difference from it on single points at a charge of 0, each with its own elements. That is because VASP's PAW files here are lighter."}, "values": {"host_band_gap_in_HSE06_eV": 2.5, "stable_charges": [0], "transition_levels": [], "formation_energy_with_fermi_level_at_valence_band_top_eV": {"+2": 1.03, "0": 0.06}, "formation_energy_with_fermi_level_in_mid_gap_eV": 0.06, "growth_for_these_energies": {"favours_the_defect": "most", "chemical_potentials_from_elements_at_0_K_eV": {"Cd": 0.0, "Mg": -1.42}, "in_equilibrium_with": ["the phases into which the crystal would decompose, in its place", "solid CdSe from the Materials Project", "solid MgSe from the Materials Project"]}}, "bader_charges": {"method": "Bader's partition of r²SCAN's density in our DFT code, on VASP's structures and spins, in units of e. They are usually much smaller than formal charges.", "by_the_cell's_charge": {"0": {"guest": 0.8, "atom_that_it_replaces": 1.64, "nearest_neighbours": [{"element": "Se", "count": 4, "mean_charge": -0.83, "in_the_perfect_crystal": -1.04}]}}}, "second_code": {"method": "Our DFT code repeated the stable states in r²SCAN as single points on VASP's structures and spins, with its own PAW files and its own energies of the elements. It then searched each for a lower electronic state, with the spin free and the atoms held. The structures, the band edges, any change in a larger supercell and any hydrogen-like estimate are taken from the first calculation, so those aren't checked.", "formation_energy_from_the_elements_in_mid_gap": {"VASP_eV": 1.5, "dft_eV": 1.48, "difference_as_percent": -1.6}, "search_by_charge": {"0": "It found no state more than 0.05 eV lower."}}}, "HSE06": {"method": {"name": "HSE06 supercell at one k-point, with the atoms relaxed from where r²SCAN left them after a search in PBEsol, and corrected for its size, with r²SCAN's changes of energy in a larger supercell of 128 atoms", "program": "Our DFT code, after the semilocal runs in VASP 6.6.1, with our own scripts for the search, the relaxations and the size correction", "known_error": "As it's run here, against 18 measured levels of s and p elements on a site (13 in Si or Ge), this method was 0.08 eV off on average, or 9% of the gap (36% at worst), and mostly too high, where guessing mid-gap is 32% off. That passed our mark. The tests of the method as it's run here weren't blind: the calculation, and our rules for which values count, were refined after results on those cases had been seen, though nothing was fitted to them."}, "values": {"host_band_gap_eV": 2.5, "stable_charges": [0], "transition_levels": []}}, "DD-RSH-CAM": {"method": {"name": "DD-RSH-CAM supercell at one k-point, with the atoms relaxed from where r²SCAN left them after a search in PBEsol, and corrected for its size, with r²SCAN's changes of energy in a larger supercell of 128 atoms", "program": "Our DFT code, after the semilocal runs in VASP 6.6.1, with our own scripts for the search, the relaxations and the size correction", "known_error": "As it's run here, against 16 measured levels of s and p elements on a site (13 in Si or Ge), this method was 0.10 eV off on average, or 10% of the gap (42% at worst), and mostly too high, where guessing mid-gap is 31% off. That passed our mark. It gave no value for 2 more. The tests of the method as it's run here weren't blind: the calculation, and our rules for which values count, were refined after results on those cases had been seen, though nothing was fitted to them."}, "values": {"host_band_gap_eV": 3.2, "stable_charges": [0], "transition_levels": []}}}, "agreement": "The functionals r²SCAN, HSE06 and DD-RSH-CAM agree that this defect stays neutral, with no donor or acceptor level. These results aren't independent: the hybrids start from r²SCAN's structures and spins, or from each other's, and try no other charge, and r²SCAN takes HSE06's band edges.", "formation_energy_from_the_elements_in_mid_gap": {"about": "The guest comes from its element at 0 K, and any atom that it replaces returns to its own, so no compound limits their chemical potentials. The Fermi level is in the middle of HSE06's gap, and each method has its own lowest charge there. The elements have r²SCAN's structures and magnetic orders in each method, but for weak moments and moves worth under 0.05 eV, and any change that r²SCAN found in a larger supercell is added in each. Unless it's noted otherwise, the r²SCAN and rev-vdW-DF2 values are VASP's, shifted by our DFT code's difference from it on single points in r²SCAN. The HSE06 value comes from the same code and supercells as its levels, with no dispersion forces. The rev-vdW-DF2 value comes from single points in VASP on r²SCAN's structures and spins, at each charge within 0.5 eV of the lowest in r²SCAN. HSE06's and rev-vdW-DF2's formation energies haven't been checked against measurements.", "r²SCAN": {"program": "VASP, shifted towards our DFT code", "charge": 0, "energy_eV": 1.48}, "HSE06": {"program": "our DFT code", "charge": 0, "energy_eV": 1.4, "by_charge_with_fermi_level_at_valence_band_top_eV": {"0": 1.4}}, "rev-vdW-DF2": {"program": "VASP, shifted towards our DFT code", "charge": 0, "energy_eV": 1.51}, "agreement": {"on_the_sign": "they agree", "spread_eV": 0.11, "spread_as_percent_of_the_mean_size": 8}}, "explaining_quantities": {"about": "These are for the first supercell, and the charges that came out stable, except those whose energy is only an estimate. Each functional relaxes from the last one's structure, and stops once it's predicted to gain under 8 meV more (16 in r²SCAN, after its first step), so distances may be a few hundredths of an Å off its own minimum, or still the last one's. One k-point can split bonds that should be equal, by as much as 6% for a soft centre in a narrow gap, and so a splitting of that size doesn't show a real distortion. A guest's move off its site may be false too. Orbitals are Kohn–Sham ones at the supercell's one k-point, which misses the band edges, and count from that functional's own valence-band top with no correction for the cell's charge, so they aren't transition levels. The nearest atoms needn't all be bonded.", "host_band_edges_on_r²SCAN's_structure_with_the_mean_potentials_aligned": {"r²SCAN": {"valence_band_top_eV": 0.0, "conduction_band_bottom_eV": 1.95}, "HSE06": {"valence_band_top_eV": -0.34, "conduction_band_bottom_eV": 2.16}}, "host_static_permittivity_in_r²SCAN_principal_values": [9.2, 9.2, 9.2], "r²SCAN": {"moments_and_shares": "within VASP's atomic spheres", "nearest_atoms_of_the_replaced_atom_Å": {"Se": [2.52, 2.52, 2.52, 2.52]}, "by_charge": {"0": {"nearest_atoms_Å": {"Se": [2.63, 2.63, 2.63, 2.63]}, "guest_off_its_site_Å": 0.02, "largest_move_of_a_host_atom_Å": 0.12, "the_cell's_moment_μB": 0, "highest_filled_orbital": {"eV": -0.08, "percent_on_the_guest": 1}, "lowest_empty_orbital": {"eV": 2.77, "percent_on_the_guest": 0}}}}, "HSE06": {"moments_and_shares": "Hirshfeld's and Voronoi's, in our DFT code", "nearest_atoms_of_the_replaced_atom_Å": {"Se": [2.52, 2.52, 2.52, 2.52]}, "by_charge": {"0": {"nearest_atoms_Å": {"Se": [2.59, 2.6, 2.6, 2.6]}, "guest_off_its_site_Å": 0.02, "largest_move_of_a_host_atom_Å": 0.08, "the_cell's_moment_μB": 0, "highest_filled_orbital": {"eV": -0.1, "percent_on_the_guest": 1}, "lowest_empty_orbital": {"eV": 3.33, "percent_on_the_guest": 1}}}}, "DD-RSH-CAM": {"moments_and_shares": "Hirshfeld's and Voronoi's, in our DFT code", "nearest_atoms_of_the_replaced_atom_Å": {"Se": [2.51, 2.51, 2.51, 2.51]}, "by_charge": {"0": {"nearest_atoms_Å": {"Se": [2.59, 2.59, 2.59, 2.6]}, "guest_off_its_site_Å": 0.02, "largest_move_of_a_host_atom_Å": 0.09, "the_cell's_moment_μB": 0, "highest_filled_orbital": {"eV": -0.11, "percent_on_the_guest": 1}, "lowest_empty_orbital": {"eV": 4.03, "percent_on_the_guest": 1}}}}}, "structure": {"host": {"relaxed_in": "r²SCAN", "relaxed_by": "our DFT code", "cell": {"a": 11.404}, "sites": [["Mg", "4a", 0, 0, 0], ["Zn", "4b", 0.5, 0.5, 0.5], ["Zn", "24g", 0.0001, 0.25, 0.25], ["Se", "16e", 0.128, 0.128, 0.128], ["Se", "16e", 0.6251, 0.6251, 0.6251]], "starting_structure": "an ordered model of a disordered alloy, made by putting other elements into a structure from the Materials Project or the Crystallography Open Database and relaxing it with the learned potential PET-OMat"}, "defect_in_r²SCAN": {"supercell_vectors_Å": [[0.0, 11.404, 0.0], [-11.404, 0.0, 0.0], [0.0, 0.0, 11.404]], "the_16_nearest_atoms_from_the_guest_by_charge_Å": {"0": [["Se", -1.52, -1.52, 1.52], ["Se", -1.51, 1.53, -1.53], ["Se", 1.53, 1.53, 1.51], ["Se", 1.53, -1.51, -1.53], ["Zn", 2.88, 0.0, 2.86], ["Zn", -2.87, -2.87, -0.01], ["Zn", 0.02, -2.87, 2.87], ["Zn", -0.01, 2.87, 2.87], ["Zn", -2.86, 0.0, -2.88], ["Zn", -2.87, 0.01, 2.87], ["Zn", -2.87, 2.88, 0.0], ["Zn", 0.01, -2.87, -2.88], ["Zn", 2.88, -2.87, 0.0], ["Zn", 0.02, 2.88, -2.88], ["Zn", 2.88, 2.88, -0.02], ["Zn", 2.88, 0.01, -2.88]]}}}, "notes": {"on all the methods": ["Charges from +2 to −2 were calculated, in a supercell of 64 atoms whose images lie 11.4 Å apart. There, at one mean-value k-point, away from Γ, VASP relaxed 21 defect structures with PBEsol, and then, with r²SCAN, the best at each charge that the defect held. A relaxation stops, often at its first step in the second functional, once it is predicted to gain under 4 meV more in the first or 8 meV in the second (16 after its first step), and that gain is counted. One that runs out of steps may have up to 50 meV left. The size correction (after Kumagai and Oba) uses a static permittivity of 9.2. Of the structures in PBEsol, 4 began from random distortions, at a charge of 0. Where PBEsol left other forms near the best there, the lowest few were relaxed in r²SCAN too. Last, two in PBEsol began from the best structure of a nearby charge. That stage found no clearly lower state that is counted.", "An electron that might trap itself beside it wasn't sought.", "Only the nearest neighbours are listed, so longer bonds may be left out.", "Every value leaves out spin–orbit coupling, which in r²SCAN narrows the host's gap by 0.12 eV (6%).", "The host was relaxed with its symmetry kept. On a coarser k-mesh that both codes took, VASP's gap with the supercell's PAW files differs from our DFT code's in HSE06 by −0.019 eV (−0.7%), and in DD-RSH-CAM by −0.023 eV (−0.7%).", "DD-RSH-CAM's share of exact exchange comes from the electronic permittivity in r²SCAN, and wasn't made self-consistent. Fitted to the screening in the random-phase approximation on r²SCAN's bands, its inverse range is 1.22 Å⁻¹.", "The search can still miss a lower structure. In 91 settled defects of a random sample, twelve further random starting structures at each charge that they held lowered the least energy at some Fermi level by over 0.1 eV in 11, in r²SCAN's first supercell. The median of those falls was 0.4 eV (17% of the gap), and the largest 1.9 eV. Counting unstable charges too, 27 of 424 states fell by over 0.1 eV. This record's values include no such further random structures.", "To scale any error here, 0.1 eV is 4% of this crystal's gap in HSE06. The tests and other runs of ours that the methods' notes cite mostly used earlier builds of the programs."], "on r²SCAN": ["Aligned by the mean electrostatic potential, HSE06's valence-band top lies 0.34 eV below r²SCAN's, and its conduction-band bottom 0.20 eV above r²SCAN's, whose gap is 1.95 eV with the supercell's settings. Unless it is said below, a deep level stays put while those edges move, so its depth changes by that edge's shift.", "With r²SCAN, VASP also relaxed the states that are stable or nearly so in a larger supercell, of 128 atoms whose images lie 16.1 Å apart, and corrected them likewise. That changed their energies by +0.01 eV at 0. The results include those changes, while the structures are the first cell's. Any other charge takes the change of the nearest one that was repeated. Counting from the valence-band top, the first cell alone gave no level in the gap.", "The defect is neutral at every Fermi level, with no level in the gap. No positive state was found to be stable in the gap (though the crossing (+2/0) lies only 0.49 eV inside the valence band).", "At a charge of 0, it has 4 Se at 2.63 Å, where Mg had 4 Se at 2.53 Å.", "These energies put the crystal 8 meV per atom above its competing phases of other formulas, which is within the functional's error, so it is taken as level with them, which narrows the chemical potentials' range or fixes them.", "HSE06 often makes so wide a gap too narrow, by a few tenths of an eV or, in the widest, by over 2 eV, so levels may lie further from one edge or both than is given, and one just inside the true gap may be missed. The edges' error also passes into the formation energies of charged states, and of those with a shallow or localised carrier.", "The chemical potentials rest on energies at 0 K in r²SCAN, by our DFT code, of the elements, the host and any competing phases, each relaxed within its symmetry and searched for lower magnetic states in small cells. Those phases were picked from lists of known and predicted crystals by earlier calculations and learned potentials' estimates, so one may have been missed. Unmeasured cells that seem to be only the host with a little of the guest weren't counted.", "The formation energy depends only on the difference between the two chemical potentials, and other pairs may give the same."], "on HSE06": ["Our DFT code then relaxed the perfect cell and two of the defect's structures in HSE06, on the same lattice. The perfect cell's atoms hardly moved. The valence-band top and the gap of 2.50 eV are HSE06's by our DFT code for the crystal's own cell, whose atoms were relaxed likewise, but on a k-mesh and with its symmetry kept. That hardly changed the gap.", "At each structure's end our DFT code searched for a lower electronic state, with the net spin free. The atoms were held in that search, so it can miss a state that is lower only once they have moved. For the states that count it found none more than 0.03 eV lower.", "With r²SCAN, VASP also relaxed the states that are stable or nearly so in a larger supercell, of 128 atoms whose images lie 16.1 Å apart, and corrected them likewise. That changed their energies by +0.01 eV at 0. HSE06 wasn't run in that cell, and its energies at those charges are given the same changes. Any other charge takes the change of the nearest one that was repeated.", "The defect is neutral at every Fermi level, with no level found in the gap. No positive state was found to be stable in the gap (though the crossing (+2/0) lies only 0.43 eV inside the valence band). No negative state was found to be stable in the gap.", "Counting from the valence-band top, the study from r²SCAN's energies, in the same gap, has no level in the gap.", "At a charge of 0, it has 4 Se at 2.60 Å, where Mg had 4 Se at 2.53 Å.", "The defect's own relaxation in HSE06 gained 0.03 eV at +2 and 0.03 eV at 0.", "HSE06 often makes so wide a gap too narrow, by a few tenths of an eV or, in the widest, by over 2 eV, so levels may lie further from one edge or both than is given, and one just inside the true gap may be missed."], "on DD-RSH-CAM": ["Our DFT code then relaxed the perfect cell and two of the defect's structures in DD-RSH-CAM, on the same lattice. The perfect cell's atoms moved by up to 0.01 Å, which gained 0.02 eV, and the defect's structures were given the same moves beforehand. The valence-band top and the gap of 3.20 eV are DD-RSH-CAM's by our DFT code for the crystal's own cell, whose atoms were relaxed likewise, but on a k-mesh and with its symmetry kept. That hardly changed the gap. DD-RSH-CAM's share of exact exchange falls from 100% at short range to 16% at long range, which is the inverse of the crystal's electronic permittivity, and is half way between at 0.4 Å.", "At each structure's end our DFT code searched for a lower electronic state, with the net spin free. The atoms were held in that search, so it can miss a state that is lower only once they have moved. For the states that count it found none more than 0.03 eV lower.", "With r²SCAN, VASP also relaxed the states that are stable or nearly so in a larger supercell, of 128 atoms whose images lie 16.1 Å apart, and corrected them likewise. That changed their energies by +0.01 eV at 0. DD-RSH-CAM wasn't run in that cell, and its energies at those charges are given the same changes. Any other charge takes the change of the nearest one that was repeated.", "The defect is neutral at every Fermi level, with no level found in the gap. No positive state was found to be stable in the gap (though the crossing (+2/0) lies only 0.18 eV inside the valence band). No negative state was found to be stable in the gap.", "Counting from the valence-band top, the study from r²SCAN's energies, in HSE06's gap of 2.5 eV, has no level in the gap.", "At a charge of 0, it has 4 Se at 2.59 Å, where Mg had 4 Se at 2.52 Å.", "At a charge of +2 it can rearrange, but the best such structure that was found misses being stable by 0.35 eV where it comes nearest: it has 4 Se at 2.49 to 2.73 Å, where Mg had 4 Se at 2.52 Å, and lies 0.7 Å off the site, and 2 Se atoms have moved 0.9 Å off their sites, and two Se have formed a bond of 2.41 Å.", "The defect's own relaxation in DD-RSH-CAM gained 0.02 eV at +2 and 0.02 eV at 0."]}, "run_times": ["HSE06 single point, with a search for lower states, in our DFT code (64 atoms): 235 s on 8 vCPUs (AMD EPYC).", "HSE06 relaxation, with a search for lower states, in our DFT code, 3 runs (64 atoms): 91 to 424 s each on 8 vCPUs (AMD EPYC, Intel Xeon).", "HSE06 band edges of the host in our DFT code (16 atoms): 20 s on 16 vCPUs (AMD EPYC).", "HSE06 relaxation of the host's own cell in our DFT code (16 atoms): 105 s on 8 vCPUs (Intel Xeon).", "HSE06 band edges of the host in our DFT code (16 atoms): 64 s on 8 vCPUs (AMD EPYC).", "DD-RSH-CAM single point, with a search for lower states, in our DFT code (64 atoms): 280 s on 8 vCPUs (AMD EPYC).", "DD-RSH-CAM relaxation, with a search for lower states, in our DFT code, 3 runs (64 atoms): 210 to 1,216 s each on 8 vCPUs (AMD EPYC, Intel Xeon).", "DD-RSH-CAM band edges of the host in our DFT code (16 atoms): 48 s on 16 vCPUs (AMD EPYC).", "DD-RSH-CAM relaxation of the host's own cell in our DFT code (16 atoms): 224 s on 8 vCPUs (Intel Xeon).", "DD-RSH-CAM band edges of the host in our DFT code (16 atoms): 260 s on 8 vCPUs (Intel Xeon).", "HSE06 single point of a reference in our DFT code, 2 runs (2 atoms): 17 s each on 8 vCPUs (AMD EPYC).", "r²SCAN single point, with a search for lower states, in our DFT code, 2 runs (64 atoms): 57 to 126 s each on 8 vCPUs (AMD EPYC, Intel Xeon).", "r²SCAN single point of a reference in our DFT code, 2 runs (2 atoms): 3 to 8 s each on 8 vCPUs (AMD EPYC, Intel Xeon)."]}